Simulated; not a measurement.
{"formula": "Cu5Ag2", "space_group": "C2/m", "property": "relaxed structure and formation energy", "method": {"name": "r²SCAN", "program": "dft", "known_error": "On alloys and other crystals with few anions or none in our tests, it missed measured formation enthalpies by 0.05 eV per atom and volumes by 1.5% on average. Its competing phases and elements may have used any of our builds. Put on one zero, their energies agreed within 0.13 meV per atom in nine of ten, but about one magnetic run in fifty ended in another state."}, "notes": ["A learned potential took the relaxation's first steps, and DFT finished it. No distortion of lower symmetry was looked for, except any that an order of spins or orbitals brings, so the crystal may be unstable against one.", "The hull is built from a list of measured and predicted phases of these elements, in the same method. Most of those were relaxed by a learned potential and then loosely by DFT, which in a few left the potential's cell as it was.", "In our tests the cohesive energies of 22 transition metals missed by 0.4 eV per atom on average, and a compound carries its elements' errors in proportion.", "The states at the Fermi level are averaged over about 0.1 eV.", "A label such as Cu1 counts that element's sites, in the structure's order.", "The formation energy is relative to fcc Cu and fcc Ag.", "Our list of phases has no other structure of this formula, so none was compared."], "values": {"formation_energy_eV_per_atom": 0.091, "energy_above_hull_meV_per_atom": 91, "cohesive_energy_eV_per_atom": 3.51, "band_gap_eV": 0.0, "states_at_fermi_level_per_eV_per_atom": 0.28, "unenhanced_sommerfeld_coefficient_mJ_per_K2_per_mol_of_atoms": 0.66, "density_g_per_cm3": 9.61, "volume_Å3_per_atom": 13.17, "magnetic_order": "none", "dimensions_of_bonding": 3, "is_polar": false, "nearest_neighbours_Å": {"Cu–Cu": 2.47, "Cu–Ag": 2.67}, "neighbours": {"Cu1": "6 Cu (4 at 2.51 and 2 at 2.73 Å) and 6 Ag (4 at 2.75 and 2 at 2.90 Å) [cuboctahedron]", "Cu2": "9 Cu at 2.47 to 2.73 Å and 3 Ag (2 at 2.71 and 1 at 2.86 Å) [anticuboctahedron]", "Cu3": "8 Cu at 2.47 to 2.73 Å and 3 Ag at 2.67 Å", "Ag": "9 Cu at 2.67 to 2.90 Å and 4 Ag (2 at 2.73 and 2 at 2.86 Å)"}, "lowest_mixture_of_other_formulas": [{"formula": "Cu", "share_of_atoms": 0.714}, {"formula": "Ag", "share_of_atoms": 0.286}], "energy_above_that_mixture_meV_per_atom": 91}, "structure": {"cell": {"a": 9.354, "b": 2.727, "c": 7.236, "beta": 93.02}, "sites": [["Cu", "2a", 0, 0, 0], ["Cu", "4i", 0.1392, 0, 0.4672], ["Cu", "4i", 0.4591, 0, 0.284], ["Ag", "4i", 0.274, 0, 0.8308]], "relaxed_in": "r²SCAN", "before_relaxation": {"source": "a calculated one from the Open Quantum Materials Database", "space_group": "C2/m", "cell": {"a": 9.227, "b": 2.753, "c": 7.457, "beta": 90.51}, "sites": [["Cu", "2a", 0, 0, 0], ["Cu", "4i", 0.1397, 0, 0.4597], ["Cu", "4i", 0.4535, 0, 0.2868], ["Ag", "4i", 0.2757, 0, 0.8347]]}}, "notes_on_the_results": {"notes": ["No lower state came from starting with parallel spins."]}, "run_times": {"relaxation_and_ground_state": ["The learned potential PET-MAD, first guess at the structure, which DFT may not use (7 atoms): 40 s on 4 vCPUs (AMD EPYC).", "r²SCAN single point, 5 runs (7 atoms): from 22 s (400 k-points, light settings) to 39 s (400 k-points, spin-polarised, light settings) on 4 vCPUs (Intel Xeon), summing to 2.6 min.", "r²SCAN relaxation, 2 runs (7 atoms, 5 steps): 9 s (960 k-points) and 12 s (400 k-points) on 16 vCPUs.", "r²SCAN single point with band energies (7 atoms, 576 k-points, bands at 614 k-points): 23 s on 16 vCPUs (Intel Xeon).", "Together these used 25 vCPU-minutes."]}}